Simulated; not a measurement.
{"formula": "URh2Ge2", "space_group": "I4/mmm", "property": "Bader charges", "method": {"name": "r²SCAN, with Bader's analysis of the density", "program": "our DFT code", "known_error": "In our tests on over 100 crystals, our DFT code's and VASP's mean charges of an element differed by 0.01 e in the median, and by about 0.3 e at most, in perchlorates, where our DFT code's match a calculation with all the electrons."}, "notes": ["A Bader charge is not an oxidation state: in a salt it's usually smaller, and in an alloy it also counts how the atoms share the space.", "Our own script averages the atoms' charges, and gives any maximum of the density on a bond between two like atoms of a non-metal or metalloid to those atoms.", "Electrons between the atoms, as in an electride, count as an atom's unless the density has a maximum there.", "The values leave out spin–orbit coupling.", "The remaining notes are on the crystal's structure and ground state.", "A partly filled 5f shell has several states in r²SCAN, and a calculation can end in one that is up to 0.1 eV per atom above the lowest, with another gap and another ranking of the magnetic orders. In our tests, r²SCAN's volumes for metals with moments on uranium ran from 4% too small to 7% too large.", "DFT can miss strong correlation in the 5f bands of uranium, so the real states at the Fermi level may be quite different.", "r²SCAN can give a metal moments that are too large, or that the real one lacks, and can choose the wrong order."], "caution": "The crystal's structure or ground state is in some doubt; see the notes after the results.", "values": {"mean_charges_e": {"U": 1.61, "Rh": -0.66, "Ge": -0.15}, "mean_basin_volumes_Å3": {"U": 21.1, "Rh": 17.9, "Ge": 15.8}}, "structure": {"cell": {"a": 4.153, "c": 10.256}, "sites": [["U", "2a", 0, 0, 0], ["Rh", "4d", 0, 0.5, 0.25], ["Ge", "4e", 0, 0, 0.3785]], "relaxed_in": "r²SCAN", "starting_structure": "a calculated one from the Materials Project"}, "ground_state": {"method": "r²SCAN", "program": "our DFT code", "energy_above_hull_meV_per_atom": 0, "magnetic_order": "antiferromagnetic"}, "notes_on_the_results": {"notes": ["The remaining notes are on the crystal's structure and ground state.", "The ground state's moments on uranium are the spins alone, without the orbital moments that spin–orbit coupling brings. The real moments on uranium, and their order, may be quite different, and in many such metals they vanish."]}, "run_times": {"this_property": ["Our DFT code, r²SCAN single point with Bader charges (10 atoms, 560 k-points, spin-polarised): 58 s on 16 vCPUs (AMD EPYC)."]}}